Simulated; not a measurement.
{"formula": "NaCuZrS3", "space_group": "Cmcm", "property": "point defect", "of": {"defect": "Na vacancy"}, "method": {"name": "DD-RSH-CAM supercell at one k-point, with the atoms held where r²SCAN left them after a search in PBEsol, and corrected for its size", "program": "VASP 6.6.1, with our DFT code for the band gap and the permittivities, and pydefect 0.10.1 for the correction"}, "notes": ["Charges from +1 to −1 were calculated, in a supercell of 60 atoms whose images lie 9.8 Å apart. There, at one mean-value k-point, away from Γ, VASP relaxed five defect structures with PBEsol, and then, with r²SCAN, the best at each charge that the defect held. A relaxation stops, often at its first step in the second functional, once it is predicted to gain under 4 meV more in the first or 8 meV in the second, and that gain is counted. One that runs out of steps may have up to 50 meV left. The size correction (after Kumagai and Oba) uses a static permittivity of 10 to 69 by axis.", "A shallow level's depth isn't the hybrid's own, since the model takes its mass and permittivity from the study in r²SCAN.", "The remaining notes are on the crystal's structure and ground state.", "r²SCAN puts Cu's and Ag's filled d levels too high, so such a compound's gap is typically 0.6 to 1.1 eV too narrow, and can close."], "caution": "Some of these results are doubtful; see the notes after them.", "values": {"host_band_gap_eV": 1.74, "stable_charges": [0, -1], "transition_levels": [{"charges": "0/-1", "above_valence_band_eV": 0.0, "below_conduction_band_eV": 1.74, "kind": "shallow acceptor"}]}, "structure": {"cell": {"a": 3.704, "b": 12.969, "c": 9.782}, "sites": [["Na", "4c", 0, 0.2501, 0.25], ["Cu", "4c", 0, 0.5302, 0.25], ["Zr", "4a", 0, 0, 0], ["S", "4c", 0, 0.9229, 0.25], ["S", "8f", 0, 0.3693, 0.5604]], "relaxed_in": "r²SCAN", "starting_structure": "a calculated one from the Materials Project"}, "ground_state": {"method": "r²SCAN", "program": "our DFT code", "energy_above_hull_meV_per_atom": 0, "magnetic_order": "none"}, "notes_on_the_results": {"notes": ["VASP then ran DD-RSH-CAM on two of the defect's structures and on the perfect cell, with the atoms held. Those are the states that were stable in r²SCAN or might become so, and the hybrid hasn't tested any other charge. The valence-band top is the perfect cell's highest level, moved by r²SCAN's step from its k-point to the true top, and the gap of 1.7 eV is DD-RSH-CAM's by our DFT code. DD-RSH-CAM's share of exact exchange falls from 100% at short range to 13% at long range, which is the inverse of the crystal's electronic permittivity, and is half way between at 0.4 Å. Where a band edge is made of d levels whose shell isn't full, DD-RSH-CAM's gap can be far too wide: by 1 to 3 eV in the monoxides from MnO to NiO (Liu et al., 2020, J. Phys.: Condens. Matter 32, 015502). In our tests it is 0.7 eV too wide in TiO₂, whose shell is empty, and in LiCoO₂, whose cobalt has no moment, it is 6.5 eV where HSE06 gives 4.2. In our tests DD-RSH-CAM gives Cu₂O its measured gap, but makes those of CuCl, CuBr and CuI 0.5 to 0.8 eV too wide.", "As the Fermi level rises through the gap, the defect's charge goes from 0 to −1. (0/−1) is shallow: no deeper state of its hole was found, and a hydrogen-like model with a calculated band mass of 0.61 free-electron masses binds it by under 0.01 eV. No positive state was found to be stable in the gap.", "Counting from the valence-band top, the study from r²SCAN's energies, in HSE06's gap of 1.4 eV, has (0/−1) shallow, under 0.01 eV from the valence-band top by a hydrogen-like model.", "At a charge of −1, its 8 nearest S (at first 2.91 to 3.41 Å away) move about 0.05 Å outwards, and its 2 nearest Cu (at first 3.40 Å away) move by under 0.05 Å on average.", "In DD-RSH-CAM some of the charge is in a band at a charge of 0, so that state is left out.", "These further numbers aren't settled. A state at a charge of 0 isn't counted, since some of the charge is in a band. If it is counted, then by DD-RSH-CAM's own states, at 0 and −1, (0/−1) lies 0.02 eV above the valence-band top. The energy of so spread a hole depends on the cell. At its one k-point, the perfect crystal's highest filled level lies 0.33 eV below the valence-band top, and the hole gains up to 0.22 eV by exchange with itself."], "on_the_method": {"known_error": "This sort of defect wasn't checked systematically, but donors' levels deeper than 0.1 eV were 0.4 eV from measured ones on average, and anion vacancies' 0.2 eV."}}, "run_times": {"this_property": ["Our DFT code, r²SCAN DFPT permittivity and Born charges with their ground state (12 atoms, 120 k-points, 675-point k-mesh for the density and further k-points of its own for the field's response): 1.8 min on 16 vCPUs (AMD EPYC).", "Our DFT code, RPA@r²SCAN dielectric matrix at one q-point with its ground state (12 atoms, 3 k-points, 980 empty bands, 150 eV screening cutoff): 13 s on 16 vCPUs (AMD EPYC).", "Our DFT code, DD-RSH-CAM single point (12 atoms, 96 k-points): 2.3 min on 16 vCPUs (AMD EPYC).", "Our DFT code, DD-RSH-CAM's screened stand-in single point with band energies (12 atoms, 96 k-points, bands at 1 k-point): 2.1 min on 16 vCPUs (AMD EPYC).", "Our DFT code, r²SCAN single point (12 atoms, 48 k-points): 5 s on 4 vCPUs (AMD EPYC).", "Our DFT code, HSE06 single point with band energies (12 atoms, 96 k-points, bands at 1 k-point): 95 s on 16 vCPUs (AMD EPYC).", "Our DFT code, r²SCAN single point with band energies (12 atoms, 96 k-points, bands at 4 k-points): 12 s on 4 vCPUs (AMD EPYC).", "Our DFT code, r²SCAN DFPT Γ-point phonons, permittivity and Born charges with their ground state (12 atoms, 120 k-points, 675-point k-mesh for the density and further k-points of its own for the field's response): 2.2 min on 16 vCPUs (AMD EPYC).", "pydefect, finite-size charge corrections, 5 runs: 2 to 3 s each on 4 vCPUs (AMD EPYC), summing to 13 s.", "Its runs, timed or not, include those on the perfect crystal, and the semilocal search for the defect's structures."]}}